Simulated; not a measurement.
{"series": "XPS lines: the dangling bonds of one stack, in a stack of Al₂O₃ on cation-terminated In₀.₅Ga₀.₅As(001)", "what_changes": "its site. The atom with the hole differs too, as each member says", "about": "These values are gathered from the members' own records, and the series may have further members that aren't given here. A pair of members is compared in the methods that have both. The methods disagree on it if two put it in opposite orders, each by more than any stated margin, and it's otherwise too close to tell if one is within that margin. Signs are counted likewise. A percentage is null where the mean size is within the margin. Agreement between methods doesn't show that they're right.", "quantities": [{"quantity": "the change that the defect makes in an atom's Ga 2p binding energy, in eV, with the defect in charge +1", "methods_and_checks": ["XPS binding energies by ΔSCF in VASP 6.6.1, with plane waves to 420 eV and PAW potentials, in the screened hybrid HSE06, the meta-GGA r²SCAN and the GGA PBEsol, each self-consistent. A binding energy is the total energy with one core electron taken from one atom, less the ground state's, with the atoms held. The valence electrons relax about the hole. The hole is spherical and has no spin, and the other core electrons are frozen, so there are no multiplets, spin–orbit splittings, satellites or widths. The structures were relaxed beforehand in our DFT code's HSE06. The runs have the one k-point (¼, ¼, ¼). The electron leaves the cell, and the hole's periodic images are removed by this study's own solution of Komsa and Pasquarello's model, with the layers' calculated optical permittivities. That leaves a lone hole at its nearest interface, with the thick layer on each side going on for ever, and with any layer of under 8.5 Å between them as it is. No layer has free carriers. The defect has the lowest form that a search found near its site, from starts that were built by rule or proposed by learned potentials. It's named as it was built, and its bonds show what it became. Only a few of the added and near atoms have a hole. Most near ones were picked for a bond to an added atom or for the largest change of their potential in our DFT code, so they aren't typical. Each charge has the spin that a search for lower electronic states found in our DFT code, and keeps it with the hole. Of the charges that stayed at the defect, those given are up to three that HSE06 has lowest as the Fermi level crosses the gap of In₀.₅Ga₀.₅As, with the one at its top, and the neutral one of a bare O vacancy. None under −4 was tried, and those over +4 only for some impurities and added protons. The defect's own images are removed by that model too, with static permittivities, and its cell is lined up with the clean stack at the far atoms. Each binding energy is calculated as a difference from the same line in a gas. A shift uses no measured value. The valence edge of In₀.₅Ga₀.₅As is its bulk's, at the layer's middle in the clean stack, in each functional's own bands, and a crystal's includes spin–orbit coupling. Its distance from this cell's last filled level is our DFT code's, with r²SCAN's for PBEsol. A measurement from the Fermi level is higher by that level's height over the edge. Against measurements, this study's HSE06 values (r²SCAN's at metals) were off on average by 0.32 eV (28.4%) in 55 shifts of atoms at interfaces or defects (with the right sign in 50 of the 51 of 0.3 eV or more), 0.33 eV (12.1%) in 16 shifts between layers (with the right sign in 16 of the 16 of 0.3 eV or more) and 0.42 eV (42% of a typical shift of 1 eV) in 38 lines counted from another element's or from a metal's Fermi level. Our marks are 25% with nine right signs in ten for each of the first two groups, and 0.5 eV for the third. By those, the first misses. Without GeO₂'s values, whose miss led us to change Ge's PAW file, the first group was 0.29 eV (26.6%) off, and the first misses. 49 more measured values have no calculated one. A measured peak's assignment to a bonding is itself often inferred, and some were measured on another shell, as Ga's and Ge's 3d. Of the shifts in the first two groups, Ga's 6 were 0.39 eV (55%) off, too small. As a test of the frozen core, HSE06's shifts between gas molecules were set against all-electron ΔSCF in PySCF: Ga 2p was, on average over 2 shifts, 0.08 eV (5%) too large. Each value is one atom's, in one small model, and atoms of one bonding differ by a few tenths of an eV in a glass. The core is frozen but for the hole."], "members": [{"member": "a dangling bond on Ga, backed by two As and one O (built at H114), 0.8 Å into the In₀.₅Ga₀.₅As from interface 1: Ga102, 0.0 Å from the defect's centre, with bonds to two As and one O", "HSE06": 1.22, "r²SCAN": 1.03, "PBEsol": 0.92}, {"member": "a dangling bond on Ga, backed by two As and one O (built at H122), 0.9 Å into the In₀.₅Ga₀.₅As from interface 2: Ga2, 0.0 Å from the defect's centre, with bonds to two As and one O", "HSE06": 1.24, "r²SCAN": 1.14, "PBEsol": 1.02}], "agreement": {"margin": 0.1, "all methods": {"on_each_member's_sign": {"agree": 2, "disagree": 0}, "on_each_pair's_order": {"agree": 0, "disagree": 0, "too_close_to_tell": 1}}, "r²SCAN against HSE06": {"on_each_member's_sign": {"agree": 2, "disagree": 0}, "on_each_pair's_order": {"agree": 0, "disagree": 0, "too_close_to_tell": 1}, "mean_difference": -0.145, "mean_absolute_difference_as_percent_of_the_mean_size": 11.8, "mean_absolute_difference_in_changes_between_members_as_percent_of_their_mean_size": null}, "PBEsol against HSE06": {"on_each_member's_sign": {"agree": 2, "disagree": 0}, "on_each_pair's_order": {"agree": 0, "disagree": 0, "too_close_to_tell": 1}, "mean_difference": -0.26, "mean_absolute_difference_as_percent_of_the_mean_size": 21.1, "mean_absolute_difference_in_changes_between_members_as_percent_of_their_mean_size": null}}}, {"quantity": "the change that the defect makes in an atom's O 1s binding energy, in eV, with the defect in charge +1", "methods_and_checks": ["XPS binding energies by ΔSCF in VASP 6.6.1, with plane waves to 420 eV and PAW potentials, in the screened hybrid HSE06, the meta-GGA r²SCAN and the GGA PBEsol, each self-consistent. A binding energy is the total energy with one core electron taken from one atom, less the ground state's, with the atoms held. The valence electrons relax about the hole. The hole is spherical and has no spin, and the other core electrons are frozen, so there are no multiplets, spin–orbit splittings, satellites or widths. The structures were relaxed beforehand in our DFT code's HSE06. The runs have the one k-point (¼, ¼, ¼). The electron leaves the cell, and the hole's periodic images are removed by this study's own solution of Komsa and Pasquarello's model, with the layers' calculated optical permittivities. That leaves a lone hole at its nearest interface, with the thick layer on each side going on for ever, and with any layer of under 8.5 Å between them as it is. No layer has free carriers. The defect has the lowest form that a search found near its site, from starts that were built by rule or proposed by learned potentials. It's named as it was built, and its bonds show what it became. Only a few of the added and near atoms have a hole. Most near ones were picked for a bond to an added atom or for the largest change of their potential in our DFT code, so they aren't typical. Each charge has the spin that a search for lower electronic states found in our DFT code, and keeps it with the hole. Of the charges that stayed at the defect, those given are up to three that HSE06 has lowest as the Fermi level crosses the gap of In₀.₅Ga₀.₅As, with the one at its top, and the neutral one of a bare O vacancy. None under −4 was tried, and those over +4 only for some impurities and added protons. The defect's own images are removed by that model too, with static permittivities, and its cell is lined up with the clean stack at the far atoms. Each binding energy is calculated as a difference from the same line in a gas, and put on an absolute scale by the measured O 1s at 539.9 eV in H₂O (as given in Huang, J. Chem. Theory Comput., 20, 7990, 2024). A shift uses no measured value. The valence edge of In₀.₅Ga₀.₅As is its bulk's, at the layer's middle in the clean stack, in each functional's own bands, and a crystal's includes spin–orbit coupling. Its distance from this cell's last filled level is our DFT code's, with r²SCAN's for PBEsol. A measurement from the Fermi level is higher by that level's height over the edge. Against measurements, this study's HSE06 values (r²SCAN's at metals) were off on average by 0.32 eV (28.4%) in 55 shifts of atoms at interfaces or defects (with the right sign in 50 of the 51 of 0.3 eV or more), 0.33 eV (12.1%) in 16 shifts between layers (with the right sign in 16 of the 16 of 0.3 eV or more) and 0.42 eV (42% of a typical shift of 1 eV) in 38 lines counted from another element's or from a metal's Fermi level. Our marks are 25% with nine right signs in ten for each of the first two groups, and 0.5 eV for the third. By those, the first misses. Without GeO₂'s values, whose miss led us to change Ge's PAW file, the first group was 0.29 eV (26.6%) off, and the first misses. 49 more measured values have no calculated one. A measured peak's assignment to a bonding is itself often inferred, and some were measured on another shell, as Ga's and Ge's 3d. Of the shifts in the first two groups, O's 12 were 0.50 eV (32.1%) off. As a test of the frozen core, HSE06's shifts between gas molecules were set against all-electron ΔSCF in PySCF: O 1s was, on average over 15 shifts, 0.02 eV (1%) off. Each value is one atom's, in one small model, and atoms of one bonding differ by a few tenths of an eV in a glass. The core is frozen but for the hole."], "members": [{"member": "a dangling bond on Ga, backed by two As and one O (built at H114), 0.8 Å into the In₀.₅Ga₀.₅As from interface 1: O108, 1.8 Å from the defect's centre, with bonds to one Al, one Ga and one In", "HSE06": 0.61, "r²SCAN": 0.57, "PBEsol": 0.49}, {"member": "a dangling bond on Ga, backed by two As and one O (built at H122), 0.9 Å into the In₀.₅Ga₀.₅As from interface 2: O118, 1.8 Å from the defect's centre, with bonds to one Al and one Ga", "HSE06": 0.77, "r²SCAN": 0.73, "PBEsol": 0.66}], "agreement": {"margin": 0.1, "all methods": {"on_each_member's_sign": {"agree": 2, "disagree": 0}, "on_each_pair's_order": {"agree": 1, "disagree": 0}}, "r²SCAN against HSE06": {"on_each_member's_sign": {"agree": 2, "disagree": 0}, "on_each_pair's_order": {"agree": 1, "disagree": 0}, "mean_difference": -0.04, "mean_absolute_difference_as_percent_of_the_mean_size": 5.8, "mean_absolute_difference_in_changes_between_members_as_percent_of_their_mean_size": 0.0}, "PBEsol against HSE06": {"on_each_member's_sign": {"agree": 2, "disagree": 0}, "on_each_pair's_order": {"agree": 1, "disagree": 0}, "mean_difference": -0.115, "mean_absolute_difference_as_percent_of_the_mean_size": 16.7, "mean_absolute_difference_in_changes_between_members_as_percent_of_their_mean_size": 6.3}}}]}